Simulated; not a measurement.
{"property": "formation energy and charge levels of a defect in a 2D semiconductor or insulator", "host": "monolayer MoS₂ (2H)", "formula": "MoS2", "defect": "P on a site of S beside P on a site of S across the layer", "symbol": "P_S–P_S(across)", "series": ["Atoms on a site of S, beside another of the same across the layer, in monolayer MoS₂, with what is put in changing", "Monolayers with P on the site of an anion beside P on the site of an anion across the layer, with the host changing"], "method": "Plane-wave PAW DFT in our DFT code, on a free-standing monolayer that repeats only in its plane, with no symmetry and no vibrations. r²SCAN+rVV10 made 69 rough relaxations in a cell of 48 sites at one k-point, from different sites, remade bonds, random moves and net spins, and from the lowest neutral shapes among 120 relaxations in a learned potential. The search had no starts from the learned potential PET-MAD. In 3,051 other cases its starts gave a neutral form over 0.1 eV (4% of a typical gap) below the other first starts' in 1.0%, and such a form of another defect in 2.4%. That test covered only neutral states. r²SCAN+rVV10 relaxed the lowest few at each charge in the main cell of 108 sites at Γ, and HSE06, which has no dispersion here, relaxed the lowest few of those, and each charge's shape at the next. r²SCAN+rVV10 also tried HSE06's lowest. rev-vdW-DF2 relaxed only r²SCAN+rVV10's lowest, or failing that HSE06's. Each of these three functionals has its own lattice, which is held. Forces were brought under 0.025 eV/Å. The charges from −2 to +2 were tried. The screened hybrid is a single point on HSE06's structure. It is r²SCAN with a share of exact exchange that follows the sheet's calculated screening, from 6% at short range to 100% at long range. Spin–orbit coupling is only in the values that name it, which are single points with any moment along the normal. Each listed charge's lowest state in the main cell was tested by our DFT code's search for lower electronic states. A charged cell is corrected to a lone defect by our own form of the dielectric-slab correction (after Komsa and others, Phys. Rev. X 4, 031044), with r²SCAN+rVV10's static polarisabilities and the far atoms' potentials. The large cell has 243 sites.", "lab_check_and_known_error": "This kind missed its lab check for levels, sites and ionisation energies, and passed it for the type of doping. The levels were measured by tunnelling in Mo and W dichalcogenides on substrates, while these sheets are free, and are themselves uncertain by 0.1 to 0.35 eV. With spin–orbit shifts added, HSE06's one-electron levels missed 21 measured depths by 0.30 eV on average (14% of the gap, against a mark of 10%), mostly by being shallower, and ordered 87% of clearly different pairs rightly. Its charge transition levels missed 12 by 0.29 eV (15%), the screened hybrid's by 0.27 (14%), and both ordered only 55% rightly. HSE06 had the measured type of doping in 24 of 26 cases, and the site, shape or spin in 10 of 14, some of them measured on thicker crystals, and two hosts' ionisation energies missed by 3% on average. Before doubtful measurements were set aside those were 25 of 29, 10 of 15 and, for three hosts, 6%. No formation energy was checked against a measurement. In r²SCAN+rVV10, and mostly in Mo and W dichalcogenides, a cell about twice as large moved formation energies and levels by 0.02 eV on average (under 1% of the mean energy or gap), though a shallow carrier's can move by 0.2. In that functional VASP repeated 49 formation energies to 0.02 eV on average (0.7% of their mean size), and 99 levels to under 0.01 eV (0.3% of the gap). In 59 cases from across this kind, a search with three times the starts found an HSE06 state that was over 0.1 eV lower (4% of a typical gap) at 10 of 195 charges, by up to 0.85 eV, though at none in a Mo or W dichalcogenide.", "definitions": "A defect counts as named while its guests stay near their sites and no other atom leaves its own by most of a bond. Other defects of the same atoms, such as swaps, weren't searched in full. Charge transition levels are thermodynamic, between the lowest shapes and spins found at each charge, and include the weakly screened energy of charging a sheet in vacuum. Of the band gaps, only the screened hybrid's and G₀W₀'s have that energy too, so a level just beyond another method's edge (a negative depth) can be inside a free sheet's gap. The screened hybrid's depths can be a few tenths of an eV too large, as its gap is mostly wider than G₀W₀'s and lacks spin–orbit coupling. A substrate or a dielectric would narrow the gap, and make donors and acceptors shallower. A carrier spreads over the cell if its mean weight on the outer half of the atoms is over 60% of that on all. A charge that is only such a carrier isn't counted, and a method that doesn't hold a charge has no value for its levels. A defect that is positive at mid-gap acts as a donor, and one that is negative as an acceptor, while a neutral one may still be a deep trap. There two charges are given where a level lies within 0.1 eV, and a neutral defect's spread carrier counts as given up. The screening length is 2π times the in-plane polarisability. One-electron levels are Kohn–Sham eigenvalues above that method's valence band, aligned by the far atoms with no charge correction. They're among the ten bands on either side of the last filled one, less those that spread over the cell. Without spin or spin–orbit coupling each holds two electrons. HSE06's solid reservoirs have r²SCAN+rVV10's cells, which are scaled to its own minimum unless they hold layers, chains or molecules. In a limit that is rich in one of the host's elements, the monolayer sets the other's, and no further compound is considered. A method in which the monolayer is unstable against its elements has no such limits. Heights count from the bent sheet, and nearest atoms are in Å from the defect's middle, with z along the normal. Moments are Hirshfeld's. A small v is a vacancy.", "notes": ["In HSE06 the level to the charge +2 lies well inside the valence band, and isn't listed."], "host_values": {"lattice_constants_Å": {"HSE06": [3.15], "r²SCAN+rVV10": [3.172], "rev-vdW-DF2": [3.17]}, "bonds_in_HSE06_Å": {"Mo–S": [2.39]}, "band_gap_eV": {"HSE06": 2.22, "screened hybrid": 2.75, "r²SCAN+rVV10": 1.77, "rev-vdW-DF2": 1.73, "r²SCAN+rVV10 with spin–orbit coupling": 1.73, "G₀W₀ from r²SCAN, on HSE06's structure": 2.49}, "valence_band_from_the_vacuum_eV": {"HSE06": -6.38, "screened hybrid": -6.66, "r²SCAN+rVV10": -6.16, "rev-vdW-DF2": -6.16, "r²SCAN+rVV10 with spin–orbit coupling": -6.12}, "static_screening_length_in_r²SCAN+rVV10_Å": 42.2, "formation_energy_eV_per_formula_unit": {"HSE06": -2.92, "r²SCAN+rVV10": -2.78, "rev-vdW-DF2": -2.68}}, "formation_energy_when_neutral_eV": {"from black P and α-S": {"HSE06": 3.62, "r²SCAN+rVV10": 3.66, "rev-vdW-DF2": 3.57, "r²SCAN+rVV10 in the large cell": 3.64}, "on the two limits": "They are lower bounds, since a guest's own compounds with the host's elements may form first, which can raise them by several eV.", "Mo-rich, with P from black P": {"HSE06": 0.69, "r²SCAN+rVV10": 0.89, "rev-vdW-DF2": 0.89}, "S-rich, with P from black P": {"HSE06": 3.62, "r²SCAN+rVV10": 3.66, "rev-vdW-DF2": 3.57}}, "energy_to_part_it_into_its_two_neutral_defects_eV": {"HSE06": 0.55, "r²SCAN+rVV10": 0.49, "rev-vdW-DF2": 0.46}, "charge_with_the_Fermi_level_at_mid_gap": {"HSE06": "0", "screened hybrid": "0 or -1", "r²SCAN+rVV10": "0", "rev-vdW-DF2": "0 or -1"}, "charges_stable_within_the_gap": {"HSE06": [0, -1, -2], "screened hybrid": [1, 0, -1, -2]}, "charge_transition_levels": [{"transition": "(+1/0)", "from_the_vacuum_eV": {"HSE06": -6.54, "screened hybrid": -6.51, "r²SCAN+rVV10": -6.41, "rev-vdW-DF2": -6.47, "r²SCAN+rVV10 with spin–orbit coupling": -6.41, "r²SCAN+rVV10 in the large cell": -6.39}, "above_the_valence_band_eV": {"HSE06": -0.16, "screened hybrid": 0.15, "r²SCAN+rVV10": -0.25, "rev-vdW-DF2": -0.31, "r²SCAN+rVV10 with spin–orbit coupling": -0.28, "r²SCAN+rVV10 in the large cell": -0.23}, "below_the_conduction_band_eV": {"HSE06": 2.38, "screened hybrid": 2.61, "r²SCAN+rVV10": 2.02, "rev-vdW-DF2": 2.03, "r²SCAN+rVV10 with spin–orbit coupling": 2.01, "r²SCAN+rVV10 in the large cell": 2.0}}, {"transition": "(0/-1)", "from_the_vacuum_eV": {"HSE06": -5.16, "screened hybrid": -5.22, "r²SCAN+rVV10": -5.14, "rev-vdW-DF2": -5.21, "r²SCAN+rVV10 with spin–orbit coupling": -5.14, "r²SCAN+rVV10 in the large cell": -5.13}, "above_the_valence_band_eV": {"HSE06": 1.21, "screened hybrid": 1.44, "r²SCAN+rVV10": 1.02, "rev-vdW-DF2": 0.95, "r²SCAN+rVV10 with spin–orbit coupling": 0.98, "r²SCAN+rVV10 in the large cell": 1.03}, "below_the_conduction_band_eV": {"HSE06": 1.01, "screened hybrid": 1.31, "r²SCAN+rVV10": 0.75, "rev-vdW-DF2": 0.77, "r²SCAN+rVV10 with spin–orbit coupling": 0.75, "r²SCAN+rVV10 in the large cell": 0.74}}, {"transition": "(-1/-2)", "from_the_vacuum_eV": {"HSE06": -4.5, "screened hybrid": -4.51, "r²SCAN+rVV10": -4.48, "rev-vdW-DF2": -4.56, "r²SCAN+rVV10 with spin–orbit coupling": -4.48, "r²SCAN+rVV10 in the large cell": -4.5}, "above_the_valence_band_eV": {"HSE06": 1.88, "screened hybrid": 2.15, "r²SCAN+rVV10": 1.68, "rev-vdW-DF2": 1.6, "r²SCAN+rVV10 with spin–orbit coupling": 1.64, "r²SCAN+rVV10 in the large cell": 1.66}, "below_the_conduction_band_eV": {"HSE06": 0.34, "screened hybrid": 0.6, "r²SCAN+rVV10": 0.09, "rev-vdW-DF2": 0.13, "r²SCAN+rVV10 with spin–orbit coupling": 0.09, "r²SCAN+rVV10 in the large cell": 0.11}}], "agreement_of_the_methods": "HSE06, r²SCAN+rVV10 and rev-vdW-DF2 agree on the sign of the formation energy from the elements, and span 0.09 eV, or 2% of the largest. HSE06, screened hybrid, r²SCAN+rVV10 and rev-vdW-DF2 agree on its charge at mid-gap, though a level lies close to there. From the vacuum, the 4 functionals' (+1/0) levels span 0.13 eV, or 6% of HSE06's gap. From the vacuum, the 4 functionals' (0/-1) levels span 0.08 eV, or 4% of HSE06's gap. From the vacuum, the 4 functionals' (-1/-2) levels span 0.08 eV, or 4% of HSE06's gap.", "states": [{"charge": 1, "method": "HSE06", "net_spin_μB": 1, "structure": "One P lies 0.39 Å inwards from a site of S, with 1 P at 2.32 Å and 3 Mo at 2.35 Å. One P lies 0.39 Å inwards from a site of S, with 1 P at 2.32 Å and 3 Mo at 2.35 Å. The two sites are 3.10 Å apart, one above the other. The P and the other P are 2.32 Å apart.", "largest_moments_μB": ["Mo 0.20", "Mo 0.20", "Mo 0.14", "P 0.05", "P 0.05"], "Bader_charges_e": ["P -0.31", "P -0.31"], "one_electron_levels_in_the_gap_eV": {"HSE06": ["1.35: up, empty, 47% on P, 35% on Mo, 18% on S", "1.85: up, empty, 74% on Mo, 23% on S", "2.10: up, empty, 63% on Mo, 35% on S", "0.36: down, empty, 58% on Mo, 30% on S, 12% on P", "1.53: down, empty, 47% on P, 36% on Mo, 18% on S", "2.07: down, empty, 73% on Mo, 25% on S", "2.13: down, empty, 66% on Mo, 33% on S"], "r²SCAN+rVV10 with spin–orbit coupling": ["0.07: empty", "0.93: empty", "1.04: empty", "1.50 (×2): empty", "1.57: empty", "1.60: empty"]}, "charge_correction_eV": 0.8, "nearest_atoms": ["P 0.00 0.00 1.16", "P 0.00 0.00 -1.16", "Mo 1.77 1.02 0.00", "Mo 0.02 -2.05 0.00", "Mo -1.76 1.04 0.00", "S -3.22 0.00 1.56", "S 3.23 0.01 1.57", "S 3.23 0.01 -1.57", "S 1.62 2.79 1.57", "S 1.62 2.79 -1.57", "S -3.22 0.00 -1.56", "S -1.61 -2.79 1.56", "S -1.61 -2.79 -1.56", "S -1.62 2.81 1.57", "S -1.62 2.81 -1.57", "S 1.62 -2.80 1.56", "S 1.62 -2.80 -1.57"], "next_states_found": [{"higher_by_eV": {"HSE06": 0.29}, "net_spin_μB": 3, "structure": "One P lies 0.15 Å inwards from a site of S, with 3 Mo at 2.36 and 2.38 (×2) Å. One P lies 0.15 Å inwards from a site of S, with 3 Mo at 2.36 and 2.38 (×2) Å. The two sites are 3.10 Å apart, one above the other. The P and the other P are 2.80 Å apart."}]}, {"charge": 0, "method": "HSE06", "net_spin_μB": 0, "structure": "One P lies 0.39 Å inwards from a site of S, with 1 P at 2.32 Å and 3 Mo at 2.36 Å. One P lies 0.38 Å inwards from a site of S, with 1 P at 2.32 Å and 3 Mo at 2.36 Å. The two sites are 3.10 Å apart, one above the other. The P and the other P are 2.32 Å apart.", "Bader_charges_e": ["P -0.33", "P -0.33"], "one_electron_levels_in_the_gap_eV": {"HSE06": ["0.06: filled, 56% on Mo, 32% on S, 11% on P", "1.69: empty, 47% on P, 36% on Mo, 17% on S"], "r²SCAN+rVV10 with spin–orbit coupling": ["0.06 (×2): filled", "1.16 (×2): empty", "1.68 (×2): empty"]}, "nearest_atoms": ["P 0.00 0.00 1.16", "P 0.00 0.00 -1.16", "Mo 0.00 -2.05 0.00", "Mo -1.78 1.03 0.00", "Mo 1.78 1.03 0.00", "S -1.62 2.78 -1.57", "S 1.60 -2.79 -1.57", "S 3.22 0.01 -1.57", "S 1.62 2.78 -1.57", "S -3.22 0.01 -1.57", "S -1.60 -2.79 -1.57", "S -1.62 2.79 1.57", "S 1.60 -2.79 1.57", "S 3.22 0.01 1.57", "S 1.62 2.79 1.57", "S -3.22 0.01 1.57", "S -1.60 -2.79 1.57"], "next_states_found": [{"higher_by_eV": {"HSE06": 0.27}, "net_spin_μB": 2, "structure": "One P lies 0.15 Å inwards from a site of S, with 3 Mo at 2.37 Å. One P lies 0.15 Å inwards from a site of S, with 3 Mo at 2.37 Å. The two sites are 3.10 Å apart, one above the other. The P and the other P are 2.80 Å apart."}]}, {"charge": -1, "method": "HSE06", "net_spin_μB": 1, "structure": "One P lies 0.13 Å inwards from a site of S, with 3 Mo at 2.38 Å. One P lies 0.08 Å inwards from a site of S, with 3 Mo at 2.41 Å. The two sites are 3.10 Å apart, one above the other. The P and the other P are 2.88 Å apart.", "largest_moments_μB": ["P 0.40", "P 0.26", "Mo 0.09", "Mo 0.09", "Mo 0.09"], "Bader_charges_e": ["P -0.40", "P -0.41"], "one_electron_levels_in_the_gap_eV": {"HSE06": ["0.12: up, filled, 56% on Mo, 31% on S, 12% on P", "0.40: down, filled, 51% on Mo, 26% on S, 23% on P", "1.34: down, empty, 59% on P, 24% on Mo, 17% on S"], "r²SCAN+rVV10 with spin–orbit coupling": ["0.02 (×2): filled", "0.15 (×2): filled", "0.35: filled", "0.83: empty"]}, "charge_correction_eV": 0.75, "nearest_atoms": ["P 0.00 0.00 1.42", "P 0.00 0.00 -1.46", "Mo 0.00 -1.91 0.00", "Mo 1.65 0.95 0.01", "Mo -1.65 0.95 0.00", "S -1.59 -2.75 -1.56", "S -1.58 2.75 -1.56", "S 1.59 -2.75 -1.56", "S 3.17 0.00 -1.55", "S 1.58 2.75 -1.55", "S -3.17 0.00 -1.56", "S -1.59 2.75 1.56", "S 1.59 -2.75 1.56", "S 3.18 -0.01 1.56", "S 1.58 2.76 1.56", "S -3.18 0.00 1.56", "S -1.59 -2.75 1.56"]}, {"charge": -2, "method": "HSE06", "net_spin_μB": 0, "structure": "One P lies 0.07 Å outwards from a site of S, with 3 Mo at 2.43 Å. One P lies 0.07 Å outwards from a site of S, with 3 Mo at 2.43 Å. The two sites are 3.10 Å apart, one above the other. The P and the other P are 3.24 Å apart.", "Bader_charges_e": ["P -0.49", "P -0.49"], "one_electron_levels_in_the_gap_eV": {"HSE06": ["0.26: filled, 61% on P, 19% on Mo, 19% on S", "0.36 (×3): filled, 60% on Mo, 26% on S, 14% on P"], "r²SCAN+rVV10 with spin–orbit coupling": ["0.26 (×2): filled", "0.31 (×2): filled", "0.36 (×2): filled", "0.39 (×2): filled"]}, "charge_correction_eV": 3.13, "nearest_atoms": ["P 0.00 0.00 1.62", "P 0.00 0.00 -1.62", "Mo 1.57 0.90 0.00", "Mo 0.00 -1.81 0.00", "Mo -1.57 0.91 0.00", "S 1.56 2.73 1.55", "S -1.56 2.73 1.55", "S -1.56 2.73 -1.55", "S 1.58 -2.72 1.55", "S 1.58 -2.72 -1.55", "S 3.14 -0.01 1.55", "S 3.14 -0.01 -1.55", "S 1.56 2.73 -1.55", "S -3.14 -0.01 1.55", "S -3.14 -0.01 -1.55", "S -1.58 -2.72 1.55", "S -1.58 -2.72 -1.55"]}], "lowest_neutral_shapes_of_the_search": [{"method": "r²SCAN+rVV10, roughly, in the small cell", "above_the_lowest_eV": 0.0, "net_spin_μB": 0, "structure": "One P lies 0.40 Å inwards from a site of S, with 1 P at 2.33 Å and 3 Mo at 2.36 Å. One P lies 0.40 Å inwards from a site of S, with 1 P at 2.33 Å and 3 Mo at 2.36 Å. The two sites are 3.12 Å apart, one above the other. The P and the other P are 2.32 Å apart."}, {"method": "r²SCAN+rVV10, roughly, in the small cell", "above_the_lowest_eV": 0.22, "net_spin_μB": 2, "structure": "One P lies 0.15 Å inwards from a site of S, with 3 Mo at 2.38 Å. One P lies 0.15 Å inwards from a site of S, with 3 Mo at 2.38 Å. The two sites are 3.12 Å apart, one above the other. The P and the other P are 2.82 Å apart."}, {"method": "r²SCAN+rVV10, roughly, in the small cell", "above_the_lowest_eV": 0.58, "net_spin_μB": 0, "structure": "One P lies on a site of S, with 3 Mo at 2.39 and 2.43 (×2) Å. One P lies on a site of S, with 3 Mo at 2.39 and 2.43 (×2) Å. The two sites are 3.12 Å apart, one above the other. The P and the other P are 3.16 Å apart."}], "run_times": ["r²SCAN+rVV10 single point in our DFT code (48 atoms): 16 s on 4 vCPUs (AMD EPYC).", "r²SCAN+rVV10 rough relaxations of the search, up to eight in turn, in our DFT code, 17 runs (48 atoms): 32 to 1,674 s each on 4 vCPUs (AMD EPYC, AMD EPYC 9755).", "relaxations with a learned potential, and not DFT (48 atoms): 6 s on one shared H100.", "r²SCAN+rVV10 single point in our DFT code, 7 runs (108 atoms): 25 to 117 s each on 16 vCPUs (AMD EPYC, AMD EPYC 9755, Intel Xeon 6975P-C).", "r²SCAN+rVV10 relaxation in our DFT code, 11 runs (108 atoms): 79 to 342 s each on 16 vCPUs (AMD EPYC 9755).", "HSE06 single point in our DFT code (108 atoms): 13 s on one H200.", "HSE06 relaxation in our DFT code, 13 runs (108 atoms): 11 to 33 s each on one H100.", "HSE06 search for a lower electronic state in our DFT code, 5 runs (108 atoms): 32 to 133 s each on one H100.", "r²SCAN+rVV10 search for a lower electronic state in our DFT code, 5 runs (108 atoms): 225 to 442 s each on 16 vCPUs (AMD EPYC 9755).", "screened hybrid single point in our DFT code (108 atoms): 22 s on one H200.", "screened hybrid single point with a search for a lower electronic state in our DFT code, 5 runs (108 atoms): 31 to 97 s each on one H100.", "rev-vdW-DF2 single point in our DFT code (108 atoms): 21 s on 16 vCPUs (AMD EPYC).", "rev-vdW-DF2 relaxation with a search for a lower electronic state in our DFT code, 5 runs (108 atoms): 56 to 215 s each on 16 vCPUs (AMD EPYC 9755, Intel Xeon 6975P-C, Intel Xeon Platinum 8375C).", "r²SCAN+rVV10 spin–orbit single point in our DFT code (108 atoms): 10 s on one H200.", "r²SCAN+rVV10 spin–orbit single point with a search for a lower electronic state in our DFT code, 5 runs (108 atoms): 15 to 30 s each on one H100.", "r²SCAN+rVV10 single point in our DFT code (243 atoms): 14 s on one H200.", "r²SCAN+rVV10 relaxation in our DFT code, 5 runs (243 atoms): 14 to 22 s each on one H100."]}